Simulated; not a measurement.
{"formula": "EuRuGa", "space_group": "P4/nmm", "property": "Mössbauer parameters", "of": {"nucleus": "99Ru"}, "method": {"name": "r²SCAN", "program": "dft", "known_error": "In our tests its isomer shifts missed 11 measured ones by 0.06 mm/s on average, of a range of 1.9."}, "notes": ["The parameters are for atoms at rest. Velocities are for the γ ray of 89.4 keV. The coupling is eQVzz, for the excited level's tabulated quadrupole moment Q of +231 mb (Stone, IAEA, INDC(NDS)-0833, 2021).", "The hyperfine field rests on the calculated magnetic order, leaves out its orbital and dipolar parts, which can be as large, and isn't given as a value. In our tests on two oxides, with parallel spins, it was 0.9 and 2.9 times the measured one.", "The isomer shift is against Ru metal, from the density at the nucleus by a straight line that is fitted to the measured shifts of 11 sites. Four of those are complex ions, which we calculated in salts of our own choice. We haven't compared this nucleus's calculated couplings with measured ones.", "Spin–orbit coupling is left out, which can move the gradients at and beside Eu. In our tests it moved some heavy elements' by next to nothing, and Bi's in Bi₂Se₃ by over half.", "The gradients are those of the magnetic state, whose order, uneven filling of the orbitals or slight distortion can give a site a gradient or an asymmetry that the structure's symmetry forbids.", "The remaining notes are on the crystal's structure and ground state.", "r²SCAN puts Eu's filled 4f levels too high, which narrows the gap of a compound of divalent Eu or closes it, and its volume can be 5% too small.", "r²SCAN can choose the wrong magnetic order in a metal."], "caution": "The crystal's structure or ground state is in some doubt; see the notes after the results.", "structure": {"origin_choice": 2, "cell": {"a": 4.506, "c": 6.523}, "sites": [["Eu", "2c", 0.25, 0.25, 0.3109], ["Ru", "2a", 0.75, 0.25, 0], ["Ga", "2c", 0.25, 0.25, 0.8323]], "relaxed_in": "r²SCAN", "starting_structure": "a guess, made by putting other elements into another crystal's structure, and relaxing or resizing it with learned potentials"}, "values": {"sites": {"Ru": {"isomer_shift_mm_per_s": -0.47, "quadrupole_coupling_mm_per_s": 0.67, "Vzz_1e21_V_per_m2": 8.68, "asymmetry": 0, "Vzz_axis": "along c", "contact_hyperfine_field_T": null}}}, "ground_state": {"method": "r²SCAN", "program": "dft", "energy_above_hull_meV_per_atom": 0, "magnetic_order": "ferromagnetic", "kind_of_order_is_decided_in_this_method": false}, "notes_on_the_results": {"notes": ["At Ru the calculation gives a contact hyperfine field of +12.0 T, counted as positive along the crystal's net spin moment.", "By Löwdin's projections, Ru's d orbitals hold 7.51 electrons, and dxy + dx²−y² − (dxz + dyz)/2 − dz² is −0.20, with z along the axis of Vzz. These counts move charge from anions to cations, so they compare only between sites with like neighbours, and to about 0.03 electron. A positive imbalance makes Vzz more positive, but uneven p orbitals, which aren't counted, often outweigh it.", "The remaining notes are on the crystal's structure and ground state.", "The magnetic order is undecided, since the lowest states are too close to rank with confidence."]}, "run_times": {"this_property": ["r²SCAN single point with electric field gradients, 2 runs (6 atoms, spin-polarised): 56 s (1,372 k-points) and 70 s (2,916 k-points) on 16 vCPUs (Intel Xeon).", "r²SCAN single point (6 atoms, 648 k-points, spin-polarised): 85 s on 4 vCPUs (Intel Xeon).", "Together these used 39 vCPU-minutes."]}}